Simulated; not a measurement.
{"formula": "Fr2NaAcF6", "space_group": "Fm-3m", "property": "relaxed structure and formation energy", "method": {"name": "r²SCAN", "program": "dft", "known_error": "On oxides and halides in our tests, it missed measured formation enthalpies by 0.07 eV per atom and volumes by 1% on average."}, "notes": ["A learned potential took the relaxation's first steps, and DFT finished it. No distortion of lower symmetry was looked for, except any that an order of spins or orbitals brings, so the crystal may be unstable against one.", "The values with spin–orbit coupling rest on a further run, with no atom moved. All the others leave it out.", "The hull is built from a list of measured and predicted phases of these elements, in the same method. Most of those were relaxed by a learned potential and then loosely by DFT, which in a few left the potential's cell as it was.", "The formation energy is relative to bcc Fr (a calculated form, as the solid has never been made), bcc Na, fcc Ac and F₂ molecules.", "Our list of phases has no other structure of this formula, so none was compared.", "Nearly all the compounds of Fr from which the hull is built are copies of like elements' compounds, so a missing competing phase is likelier than usual.", "The gap of a halide in r²SCAN is typically 25 to 35% too narrow, by our tests.", "With spin–orbit coupling a gap in r²SCAN is usually too narrow, so it needn't be nearer the real one than the gap without."], "structure": {"cell": {"a": 9.458}, "sites": [["Fr", "8c", 0.25, 0.25, 0.25], ["Na", "4a", 0, 0, 0], ["Ac", "4b", 0.5, 0.5, 0.5], ["F", "24e", 0.246, 0, 0]], "relaxed_in": "r²SCAN", "before_relaxation": {"source": "a guess, made by putting other elements into another crystal's structure, with its cell estimated from like compounds, by learned potentials and a fit to DFT's volumes", "space_group": "Fm-3m", "cell": {"a": 9.514}, "sites": [["Fr", "8c", 0.25, 0.25, 0.25], ["Na", "4a", 0, 0, 0], ["Ac", "4b", 0.5, 0.5, 0.5], ["F", "24e", 0.2454, 0, 0]]}}, "values": {"formation_energy_eV_per_atom": -3.489, "energy_above_hull_meV_per_atom": 36, "band_gap_eV": 6.65, "gap_is_direct": false, "least_direct_gap_eV": 6.9, "density_g_per_cm3": 6.36, "volume_Å3_per_atom": 21.15, "magnetic_order": "none", "formation_energy_with_spin_orbit_eV_per_atom": -3.488, "band_gap_with_spin_orbit_eV": 6.43, "least_direct_gap_with_spin_orbit_eV": 6.63, "dimensions_of_bonding": 3, "is_polar": false, "nearest_neighbours_Å": {"Na–F": 2.33, "Ac–F": 2.4, "Fr–F": 3.34}, "neighbours": {"Fr": "12 F at 3.34 Å [FrF₁₂ cuboctahedron]", "Na": "6 F at 2.33 Å [NaF₆ octahedron]", "Ac": "6 F at 2.40 Å [AcF₆ octahedron]", "F": "1 Na at 2.33 Å, 1 Ac at 2.40 Å and 4 Fr at 3.34 Å"}, "lowest_mixture_of_other_formulas": [{"formula": "Fr2AcF5", "space_group": "Pnma", "share_of_atoms": 0.8, "formation_energy_eV_per_atom": -3.668, "structure_is_by_analogy": true}, {"formula": "NaF", "space_group": "Fm-3m", "share_of_atoms": 0.2, "formation_energy_eV_per_atom": -2.951, "structure_is_from": "the Materials Project"}], "energy_above_that_mixture_meV_per_atom": 36}, "notes_on_the_results": {"notes": ["Through its 6 F, Na shares corners with 6 Ac. Through its 6 F, Ac shares corners with 6 Na. That count leaves out Fr.", "The relaxed crystal is itself among the listed phases, one built by analogy with a form of Cs₂NaPrF₆.", "Francium and actinium have no stable isotopes, so this crystal is radioactive.", "No moments survive from a start with parallel spins.", "The band gap is indirect, from a point near k = (0.59, 0.59, 0) to Γ. The least direct gap lies at Γ. Here k is in the reciprocal axes of the conventional cell."]}, "run_times": {"relaxation_and_ground_state": ["The learned potential PET-MAD, first guess at the structure, which DFT may not use (10 atoms): 13 s on 4 vCPUs (AMD EPYC).", "r²SCAN single point, 3 runs (10 atoms): from 7 s (3×3×3 k-mesh) to 38 s (4×4×4 k-mesh, spin-polarised) on 4 vCPUs (Intel Xeon), summing to 69 s.", "r²SCAN relaxation (10 atoms, 4×4×4 k-mesh, 5 steps): 34 s on 4 vCPUs (Intel Xeon).", "r²SCAN single point with band energies, 3 runs (10 atoms, 4×4×4 k-mesh): from 13 s (bands at 11 k-points) to 21 s (bands at 21 k-points) on 4 vCPUs (Intel Xeon), summing to 48 s.", "r²SCAN+SOC single point with band energies (10 atoms, 3×3×3 k-mesh, bands at 8 k-points): 52 s on 4 vCPUs (Intel Xeon).", "r²SCAN+SOC single point with band energies (10 atoms, 3×3×3 k-mesh, with a search for the band edges over many further k-points): 75 s on 16 vCPUs (Intel Xeon).", "Together these used 34 vCPU-minutes."]}}